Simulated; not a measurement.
{"formula": "KBrF6", "space_group": "R-3m", "property": "electric field gradients and quadrupole couplings", "method": {"name": "r²SCAN", "program": "dft", "known_error": "In our tests on 74 crystals, 83 quadrupole couplings of various elements lay typically 10% from the measured ones, and within 25% four times in five, though small ones can be far off."}, "notes": ["The gradients are for atoms at rest. Vzz is the tensor's principal value of largest size. A coupling is the size of eQVzz/h, for the isotope's tabulated quadrupole moment Q (Stone, IAEA, INDC(NDS)-0833, 2021).", "The remaining notes are on the crystal's structure and ground state.", "The gap of a halide in r²SCAN is typically 25 to 35% too narrow, by our tests."], "values": {"sites": {"K": {"Vzz_1e21_V_per_m2": 0.48, "asymmetry": 0.0, "isotope": "39K", "quadrupole_coupling_size_MHz": 0.704, "highest_NQR_line_MHz": 0.352}, "Br": {"Vzz_1e21_V_per_m2": 1.44, "asymmetry": 0.0, "Vzz_axis": "along c", "isotope": "79Br", "quadrupole_coupling_size_MHz": 10.7, "highest_NQR_line_MHz": 5.37}, "F": {"Vzz_1e21_V_per_m2": 20.1, "asymmetry": 0.08}}}, "structure": {"cell": {"a": 7.581, "c": 7.284}, "sites": [["K", "3a", 0, 0, 0], ["Br", "3b", 0, 0, 0.5], ["F", "18h", 0.1149, 0.8851, 0.6538]], "relaxed_in": "r²SCAN", "starting_structure": "a calculated one from the Materials Cloud three-dimensional crystals database, as copied in the data set Massive Atomic Diversity"}, "ground_state": {"method": "r²SCAN", "program": "dft", "energy_above_hull_meV_per_atom": 0, "magnetic_order": "none"}, "notes_on_the_results": {"notes": ["By Löwdin's projections, Br's p orbital along the axis of Vzz holds 0.91 electrons, and the two across it 0.91 each on average. These counts move charge from anions to cations, so they compare only between sites with like neighbours, and to about 0.03 electron. In our tests an imbalance of under 0.2 electron followed the gradient poorly."]}, "run_times": {"this_property": ["r²SCAN single point with electric field gradients (8 atoms, 320 k-points): 5 s on 4 vCPUs (AMD EPYC).", "r²SCAN single point (8 atoms, 320 k-points): 6 s on 4 vCPUs (AMD EPYC).", "Together these used 44 vCPU-seconds."]}}